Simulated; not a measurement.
{"formula": "NbO(AsO4)", "space_group": "P4/n", "property": "electric field gradients and quadrupole couplings", "method": {"name": "r²SCAN", "program": "dft", "known_error": "In our tests on 74 crystals, 83 quadrupole couplings of various elements lay typically 10% from the measured ones, and within 25% four times in five, though small ones can be far off."}, "notes": ["The gradients are for atoms at rest. Vzz is the tensor's principal value of largest size. A coupling is the size of eQVzz/h, for the isotope's tabulated quadrupole moment Q (Stone, IAEA, INDC(NDS)-0833, 2021). A site's number counts its element's sites in the structure's order.", "The remaining notes are on the crystal's structure and ground state.", "In a wide-gap oxide of Ti, V, Nb, Ta, Mo or W, the gap in r²SCAN is typically 0 to 15% below the measured edge of absorption, by our tests."], "structure": {"origin_choice": 2, "cell": {"a": 6.569, "c": 4.083}, "sites": [["Nb", "2c", 0.25, 0.25, 0.2932], ["As", "2a", 0.25, 0.75, 0], ["O", "2c", 0.25, 0.25, 0.7257], ["O", "8g", 0.0464, 0.6974, 0.7675]], "relaxed_in": "r²SCAN", "starting_structure": "a calculated one, made by putting other elements into a structure from the Materials Project or the Crystallography Open Database and relaxing it with the learned potential PET-OMat"}, "values": {"sites": {"Nb": {"Vzz_1e21_V_per_m2": -0.89, "asymmetry": 0.0, "isotope": "93Nb", "quadrupole_coupling_size_MHz": 6.88, "highest_NQR_line_MHz": 1.15}, "As": {"Vzz_1e21_V_per_m2": 3.46, "asymmetry": 0.0, "Vzz_axis": "along c", "isotope": "75As", "quadrupole_coupling_size_MHz": 26.0, "highest_NQR_line_MHz": 13.0}, "O1": {"Vzz_1e21_V_per_m2": -0.21, "asymmetry": 0.0, "isotope": "17O", "quadrupole_coupling_size_MHz": 0.132, "highest_NQR_line_MHz": 0.04}, "O2": {"Vzz_1e21_V_per_m2": 13.4, "asymmetry": 0.09, "isotope": "17O", "quadrupole_coupling_size_MHz": 8.31, "highest_NQR_line_MHz": 2.49}}}, "ground_state": {"method": "r²SCAN", "program": "dft", "energy_above_hull_meV_per_atom": 0, "magnetic_order": "none"}, "notes_on_the_results": {"notes": ["By Löwdin's projections, As's p orbital along the axis of Vzz holds 0.63 electrons, and the two across it 0.65 each on average. These counts move charge from anions to cations, so they compare only between sites with like neighbours, and to about 0.03 electron. In our tests an imbalance of under 0.2 electron followed the gradient poorly."]}, "run_times": {"this_property": ["r²SCAN single point with electric field gradients (14 atoms, 216 k-points): 8 s on 4 vCPUs (AMD EPYC).", "r²SCAN single point (14 atoms, 216 k-points): 9 s on 4 vCPUs (AMD EPYC).", "Together these used 68 vCPU-seconds."]}}